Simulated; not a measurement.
{"series": "Core levels after adsorption of the compounds MMe3 on hydroxylated monoclinic ZrO₂(-111), with 4.5 bridging OH per nm²", "what_changes": "the central atom M", "about": "These values are gathered from the members' own records, and the series may have further members that aren't given here. A pair of members is compared in the methods that have both. The methods disagree on it if two put it in opposite orders, each by more than any stated margin, and it's otherwise too close to tell if one is within that margin. Signs are counted likewise. A percentage is null where the mean size is within the margin. Agreement between methods doesn't show that they're right.", "quantities": [{"quantity": "shift of the named atom's line from the free molecule's, in eV", "methods_and_checks": ["Plane-wave PAW DFT in VASP 6.6.1, as the difference of total energies with and without a core hole, corrected on a surface for the hole's periodic images. Each functional takes the same structure, which r²SCAN+rVV10 in our DFT code relaxed, mostly from a learned potential's proposal. Each element's binding energies are tied to one measured line, so the functionals' agreement on their size shows little, and it's their changes between members that test them. The runs have a frozen core, and on our test molecules r²SCAN's 2p shifts of Al, Si, P and S were on average 6 to 7% larger than all-electron PySCF's, by up to 0.6 eV, and some metals' were off by as large a share or more. A small shift whose initial- and final-state parts nearly cancel can be off by a larger one. A member with unlike atoms of an element gives the sort that its note names. Unless the quantity names an element, that atom can be of another element from one member to the next, as the one that binds comes first. Outside metals each face has its own zero, its vacuum level, so a change of binding energy between faces includes that of their potentials, and spectra wouldn't show it as it stands. Members can differ in their site and coverage, and their own records have the known errors."], "members": [{"member": "GaMe3", "note": "2p3/2 of Ga in GaMe3, bonded to 3 C, and to O of the surface; counted from free GaMe3's Ga bonded to 3 C; its sort is unchecked against measurements", "r²SCAN": -2.47, "HSE06": -2.47, "PBEsol": -2.5}, {"member": "InMe3", "note": "3d5/2 of In in InMe3, bonded to 3 C, and to O of the surface; counted from free InMe3's In bonded to 3 C; its sort is unchecked against measurements", "r²SCAN": -2.0, "HSE06": -2.0, "PBEsol": -2.04}], "agreement": {"margin": 0.1, "all methods": {"on_each_member's_sign": {"agree": 2, "disagree": 0}, "on_each_pair's_order": {"agree": 1, "disagree": 0}}, "HSE06 against r²SCAN": {"on_each_member's_sign": {"agree": 2, "disagree": 0}, "on_each_pair's_order": {"agree": 1, "disagree": 0}, "mean_difference": 0.0, "mean_absolute_difference_as_percent_of_the_mean_size": 0.0, "mean_absolute_difference_in_changes_between_members_as_percent_of_their_mean_size": 0.0}, "PBEsol against r²SCAN": {"on_each_member's_sign": {"agree": 2, "disagree": 0}, "on_each_pair's_order": {"agree": 1, "disagree": 0}, "mean_difference": -0.035, "mean_absolute_difference_as_percent_of_the_mean_size": 1.6, "mean_absolute_difference_in_changes_between_members_as_percent_of_their_mean_size": 2.1}}}, {"quantity": "C 1s binding energy from the clean face's vacuum level, in eV", "methods_and_checks": ["Plane-wave PAW DFT in VASP 6.6.1, as the difference of total energies with and without a core hole, corrected on a surface for the hole's periodic images. Each functional takes the same structure, which r²SCAN+rVV10 in our DFT code relaxed, mostly from a learned potential's proposal. Each element's binding energies are tied to one measured line, so the functionals' agreement on their size shows little, and it's their changes between members that test them. The runs have a frozen core, and on our test molecules r²SCAN's 2p shifts of Al, Si, P and S were on average 6 to 7% larger than all-electron PySCF's, by up to 0.6 eV, and some metals' were off by as large a share or more. A small shift whose initial- and final-state parts nearly cancel can be off by a larger one. A member with unlike atoms of an element gives the sort that its note names. Unless the quantity names an element, that atom can be of another element from one member to the next, as the one that binds comes first. Outside metals each face has its own zero, its vacuum level, so a change of binding energy between faces includes that of their potentials, and spectra wouldn't show it as it stands. Members can differ in their site and coverage, and their own records have the known errors."], "members": [{"member": "GaMe3", "note": "1s of C in GaMe3, bonded to 3 H and Ga; the mean of 1 at 287.86 and 2 at 287.84 in r²SCAN; its sort is unchecked against measurements", "r²SCAN": 287.84, "HSE06": 287.87, "PBEsol": 287.92}, {"member": "InMe3", "note": "1s of C in InMe3, bonded to 3 H and In, and to Zr of the surface; its sort is unchecked against measurements", "r²SCAN": 288.09, "HSE06": 288.15, "PBEsol": 288.18}], "agreement": {"margin": 0.1, "all methods": {"on_each_member's_sign": {"agree": 2, "disagree": 0}, "on_each_pair's_order": {"agree": 1, "disagree": 0}}, "HSE06 against r²SCAN": {"on_each_member's_sign": {"agree": 2, "disagree": 0}, "on_each_pair's_order": {"agree": 1, "disagree": 0}, "mean_difference": 0.045, "mean_absolute_difference_as_percent_of_the_mean_size": 0.0, "mean_absolute_difference_in_changes_between_members_as_percent_of_their_mean_size": 12.0}, "PBEsol against r²SCAN": {"on_each_member's_sign": {"agree": 2, "disagree": 0}, "on_each_pair's_order": {"agree": 1, "disagree": 0}, "mean_difference": 0.085, "mean_absolute_difference_as_percent_of_the_mean_size": 0.0, "mean_absolute_difference_in_changes_between_members_as_percent_of_their_mean_size": 4.0}}}, {"quantity": "shift from the substrate's own line, of a surface atom that the species has changed, in eV", "methods_and_checks": ["Plane-wave PAW DFT in VASP 6.6.1, as the difference of total energies with and without a core hole, corrected on a surface for the hole's periodic images. Each functional takes the same structure, which r²SCAN+rVV10 in our DFT code relaxed, mostly from a learned potential's proposal. Each element's binding energies are tied to one measured line, so the functionals' agreement on their size shows little, and it's their changes between members that test them. The runs have a frozen core, and on our test molecules r²SCAN's 2p shifts of Al, Si, P and S were on average 6 to 7% larger than all-electron PySCF's, by up to 0.6 eV, and some metals' were off by as large a share or more. A small shift whose initial- and final-state parts nearly cancel can be off by a larger one. A member with unlike atoms of an element gives the sort that its note names. Unless the quantity names an element, that atom can be of another element from one member to the next, as the one that binds comes first. Outside metals each face has its own zero, its vacuum level, so a change of binding energy between faces includes that of their potentials, and spectra wouldn't show it as it stands. Members can differ in their site and coverage, and their own records have the known errors."], "members": [{"member": "GaMe3", "note": "1s of surface O bonded to H and Zr, and to Ga of the species; its sort is unchecked against measurements", "r²SCAN": 1.48, "HSE06": 1.46, "PBEsol": 1.33}, {"member": "InMe3", "note": "3d5/2 of surface Zr bonded to 6 O and H, and to C of the species; its sort is unchecked against measurements", "r²SCAN": 0.31, "HSE06": 0.34, "PBEsol": 0.28}], "agreement": {"margin": 0.1, "all methods": {"on_each_member's_sign": {"agree": 2, "disagree": 0}, "on_each_pair's_order": {"agree": 1, "disagree": 0}}, "HSE06 against r²SCAN": {"on_each_member's_sign": {"agree": 2, "disagree": 0}, "on_each_pair's_order": {"agree": 1, "disagree": 0}, "mean_difference": 0.005, "mean_absolute_difference_as_percent_of_the_mean_size": 2.8, "mean_absolute_difference_in_changes_between_members_as_percent_of_their_mean_size": 4.3}, "PBEsol against r²SCAN": {"on_each_member's_sign": {"agree": 2, "disagree": 0}, "on_each_pair's_order": {"agree": 1, "disagree": 0}, "mean_difference": -0.09, "mean_absolute_difference_as_percent_of_the_mean_size": 10.1, "mean_absolute_difference_in_changes_between_members_as_percent_of_their_mean_size": 10.3}}}]}